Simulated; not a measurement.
{"formula": "BaPdZn2Ga", "space_group": "P4/mmm", "property": "relaxed structure and formation energy", "method": {"name": "r²SCAN", "program": "dft", "known_error": "On alloys and other crystals with few anions or none in our tests, it missed measured formation enthalpies by 0.05 eV per atom and volumes by 1.5% on average. Its competing phases and elements may have used any of our builds. Put on one zero, their energies agreed within 0.13 meV per atom in nine of ten, but about one magnetic run in fifty ended in another state."}, "notes": ["A learned potential took the relaxation's first steps, and DFT finished it. No distortion of lower symmetry was looked for, except any that an order of spins or orbitals brings, so the crystal may be unstable against one.", "The hull is built from a list of measured and predicted phases of these elements, in the same method. Most of those were relaxed by a learned potential and then loosely by DFT, which in a few left the potential's cell as it was.", "In our tests the cohesive energies of 22 transition metals missed by 0.4 eV per atom on average, and a compound carries its elements' errors in proportion.", "The states at the Fermi level are averaged over about 0.1 eV.", "Our list of phases has no other structure of this formula, so none was compared."], "caution": "Some of these results are doubtful; see the notes after them.", "structure": {"cell": {"a": 4.912, "c": 4.826}, "sites": [["Ba", "1a", 0, 0, 0], ["Pd", "1d", 0.5, 0.5, 0.5], ["Zn", "2e", 0, 0.5, 0.5], ["Ga", "1c", 0.5, 0.5, 0]], "relaxed_in": "r²SCAN", "before_relaxation": {"source": "a calculated one from the Alexandria database", "space_group": "P4/mmm", "cell": {"a": 4.969, "c": 4.878}, "sites": [["Ba", "1a", 0, 0, 0], ["Pd", "1d", 0.5, 0.5, 0.5], ["Zn", "2e", 0, 0.5, 0.5], ["Ga", "1c", 0.5, 0.5, 0]]}}, "values": {"formation_energy_eV_per_atom": -0.39, "energy_above_hull_meV_per_atom": 121, "cohesive_energy_eV_per_atom": 2.77, "band_gap_eV": 0.0, "states_at_fermi_level_per_eV_per_atom": 0.6, "unenhanced_sommerfeld_coefficient_mJ_per_K2_per_mol_of_atoms": 1.41, "density_g_per_cm3": 6.33, "volume_Å3_per_atom": 23.29, "magnetic_order": "ferromagnetic", "kind_of_order_is_decided_in_this_method": false, "net_moment_μB_per_formula_unit": 0.35, "dimensions_of_bonding": 3, "is_polar": false, "nearest_neighbours_Å": {"Pd–Ga": 2.41, "Pd–Zn": 2.46, "Ba–Zn": 3.44}, "neighbours": {"Ba": "8 Zn at 3.44 Å and 4 Ga at 3.47 Å [cuboctahedron]", "Pd": "2 Ga at 2.41 Å and 4 Zn at 2.46 Å", "Zn": "2 Pd at 2.46 Å (180° apart), 4 Ba at 3.44 Å and 4 Ga at 3.44 Å", "Ga": "2 Pd at 2.41 Å (180° apart), 8 Zn at 3.44 Å and 4 Ba at 3.47 Å"}, "shortest_distances_of_other_pairs_Å": {"Zn–Zn": 3.47}, "lowest_mixture_of_other_formulas": [{"formula": "BaPd2Zn3", "space_group": "Cmcm", "share_of_atoms": 0.45, "formation_energy_eV_per_atom": -0.529, "structure_is_from": "OQMD"}, {"formula": "BaGa2", "space_group": "P6/mmm", "share_of_atoms": 0.3, "formation_energy_eV_per_atom": -0.577, "structure_is_from": "the Materials Project"}, {"formula": "BaPd4Zn9", "space_group": "I4/mcm", "share_of_atoms": 0.175, "formation_energy_eV_per_atom": -0.461, "structure_is_by_analogy": true}, {"formula": "BaZn5", "space_group": "Cmcm", "share_of_atoms": 0.075, "formation_energy_eV_per_atom": -0.26, "structure_is_from": "the Materials Project"}], "energy_above_that_mixture_meV_per_atom": 121}, "notes_on_the_results": {"notes": ["The formation energy is relative to bcc Ba, fcc Pd (ferromagnetic in r²SCAN, unlike the real metal; the moments lower that metal by about 10 meV per Pd atom), hcp Zn and α-Ga.", "The magnetic order is undecided, since the lowest states are too close to rank with confidence. DFT often gives a metal weak moments that the real one lacks, so this one's may not be real."]}, "run_times": {"relaxation_and_ground_state": ["The learned potential PET-MAD, first guess at the structure, which DFT may not use (5 atoms): 17 s on 4 vCPUs (Intel Xeon).", "r²SCAN single point, 13 runs: from 8 s (5 atoms, 250 k-points, light settings) to 94 s (10 atoms, 144 k-points, spin-polarised, light settings) on 4 vCPUs (Intel Xeon), summing to 6.0 min.", "r²SCAN relaxation, 2 runs (5 atoms): 17 s (320 k-points, 5 steps) and 23 s (686 k-points, 3 steps) on 4 vCPUs (Intel Xeon).", "r²SCAN single point with band energies (5 atoms, 686 k-points, bands at 193 k-points, spin-polarised): 21 s on 16 vCPUs (Intel Xeon).", "Together these used 34 vCPU-minutes."]}}